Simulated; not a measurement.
{"formula": "V3Ir", "space_group": "Pm-3n", "property": "surface energy and work function", "of": {"face": "(1 0 0)", "termination": "half a plane of V, with V2Ir at 1.19 Å beneath it as cut"}, "method": {"name": "r²SCAN on a slab", "program": "dft", "known_error": "In our r²SCAN tests, work functions were 0.2 eV too low on average and up to 0.7 (37 faces of 16 crystals), and five elements' mean surface energies within 21% of measurement; compounds' are untested."}, "notes": ["The surface stress is rough: in our test on one face of a metal, it went from 0.8 to 1.9 N/m with the mesh and the thickness.", "The cut leaves half of one plane on each side, and a face that ends in a whole plane can have very different values.", "The cut breaks 39.8 V–V (2.38 to 2.91 Å) and 26.5 V–Ir (2.66 Å) bonds per nm², for the two new faces together.", "The slab is bare and stoichiometric. A learned potential (PET-OMat) chose its cut and starting positions, from which r²SCAN relaxed it. A reconstruction may have been missed, and no other thickness was tried.", "The values leave out spin–orbit coupling."], "caution": "The crystal's structure or ground state is in some doubt; see the notes after the results.", "values": {"surface_energy_J_per_m2": 3.26, "work_function_eV": 4.37, "tensile_surface_stress_averaged_over_directions_N_per_m": 3.1, "outer_atoms_move_out_from_slab_middle_A": {"V": -0.17}}, "structure": {"cell": {"a": 4.756}, "sites": [["V", "6c", 0.25, 0, 0.5], ["Ir", "2a", 0, 0, 0]], "relaxed_in": "r²SCAN", "starting_structure": "a measured one from the Crystallography Open Database", "slab": {"atoms": 48, "thickness_A": 14.3, "surface_cell": {"a": 6.73, "b": 6.73, "gamma": 90.0}}}, "ground_state": {"method": "r²SCAN", "program": "dft", "energy_above_hull_meV_per_atom": 0, "magnetic_order": "none"}, "notes_on_the_results": {"notes": ["Another cut of this face gives 3.17 J/m², as the mean of its two sides.", "Another cut of this face gives 3.21 J/m², as the mean of its two sides.", "The remaining notes are on the crystal's structure and ground state.", "Learned potentials relaxed some other structures of this formula and put them higher, and DFT didn't calculate them, so one may still be lower."]}, "run_times": {"this_property": ["The learned potential PET-OMat, first guess at the structure, which DFT may not use (8 atoms): 10 s on 4 vCPUs (AMD EPYC).", "The learned potential PET-OMat, screening and relaxations of candidate slabs, 3 runs (at most 112 atoms): from 38 s (1 face) to 92 s (8 faces) on 16 vCPUs, summing to 3.2 min.", "r²SCAN relaxation in a fixed cell, 7 runs (cell with vacuum): from 3.2 min (32 atoms, 36 k-points, 6 steps) to 15 min (48 atoms, 36 k-points, 7 steps) on 16 vCPUs, summing to 70 min.", "r²SCAN single point, 11 runs: from 34 s (16 atoms, 1,134 k-points) to 11 min (64 atoms, 45 k-points, cell with vacuum) on 16 vCPUs, summing to 31 min.", "r²SCAN single point, 3 runs (8 atoms): from 39 s (2,016 k-points) to 1.7 min (2,160 k-points) on 4 vCPUs, summing to 3.8 min.", "Together these used 28 vCPU-hours.", "These runs were for 7 cuts of its faces together."]}}